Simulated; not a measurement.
{"formula": "Y2CdGe2", "space_group": "P4/mbm", "property": "Seebeck coefficient against doping and temperature", "of": {"carriers": "electrons"}, "method": {"name": "Boltzmann equation at a constant relaxation time, on r²SCAN's bands with spin–orbit coupling", "program": "The DFT code and BoltzTraP2 26.3.1", "known_error": "In our tests on six undoped semimetals at 300 K, it had the wrong sign in four, and missed the measured coefficients by 9 to 177 μV/K. In later tests with the DFT code on ScAs and WSi₂, whose bands overlap by over 1 eV, it had the right signs, and missed their small coefficients by up to 7 μV/K. Our only test on a doped crystal whose bands overlap by over 0.1 eV in r²SCAN was Cu₃SbSe₄, which is really a semiconductor, and there it missed measured coefficients by up to 340 μV/K."}, "notes": ["Each mass is that of one parabolic band with as many electrons and the same conductivity or Seebeck coefficient. Those are of the electrons alone, and count the undoped crystal's own among them.", "The values without an axis are for grains of all orientations side by side.", "While one sign of carrier conducts, the coefficient depends on how the relaxation time changes with energy, and not on its length. The second set of values has scattering in proportion to the density of states, which in doped crystals missed measurements by more, nearly always falling short, and sometimes had the wrong sign. Among undoped semimetals it had the measured sign in CoSi, NbP, NbAs, TaAs and ScAs, but on r²SCAN's bands not in Fe₂VAl.", "Doping only moves the Fermi level in the static crystal's bands, which is crude at 10²¹ per cm³. Phonon drag and polarons are left out, and whether the crystal can be so doped or so heated isn't calculated."], "caution": "Some of these results are doubtful; see the notes after them.", "structure": {"cell": {"a": 7.296, "c": 4.198}, "sites": [["Y", "4g", 0.1789, 0.6789, 0], ["Cd", "2b", 0, 0, 0.5], ["Ge", "4h", 0.379, 0.879, 0.5]], "relaxed_in": "r²SCAN", "starting_structure": "a calculated one from the Materials Project"}, "values": {"net_doping_per_cm3": [1e+18, 1e+19, 1e+20, 1e+21], "seebeck_coefficient_microvolt_per_K": {"300 K": [-1, -1, -1, 1], "600 K": [1, 1, 1, 4], "900 K": [6, 6, 6, 7]}, "seebeck_coefficient_with_scattering_by_density_of_states_microvolt_per_K": {"300 K": [-2, -2, -2, 0], "600 K": [0, 0, 0, 0], "900 K": [3, 3, 3, 2]}, "seebeck_coefficient_by_axis_microvolt_per_K": {"a": {"300 K": [7, 7, 7, 8], "600 K": [16, 16, 16, 16], "900 K": [26, 26, 26, 25]}, "c": {"300 K": [-12, -12, -12, -5], "600 K": [-18, -18, -18, -10], "900 K": [-22, -22, -21, -14]}}, "conductivity_over_relaxation_time_1e18_per_ohm_m_s": {"300 K": [170, 170, 170, 170], "600 K": [170, 170, 170, 170], "900 K": [170, 170, 170, 170]}, "conductivity_over_relaxation_time_by_axis_1e18_per_ohm_m_s": {"a": {"300 K": [140, 140, 140, 130], "600 K": [140, 140, 140, 130], "900 K": [150, 150, 150, 130]}, "c": {"300 K": [220, 220, 230, 250], "600 K": [220, 220, 220, 240], "900 K": [220, 220, 220, 230]}}, "undoped_seebeck_coefficient_microvolt_per_K": {"300 K": -1, "600 K": 1, "900 K": 6}, "undoped_seebeck_coefficient_with_scattering_by_density_of_states_microvolt_per_K": {"300 K": -2, "600 K": 0, "900 K": 3}, "undoped_seebeck_coefficient_by_axis_microvolt_per_K": {"a": {"300 K": 7, "600 K": 16, "900 K": 26}, "c": {"300 K": -12, "600 K": -18, "900 K": -22}}, "undoped_conductivity_over_relaxation_time_1e18_per_ohm_m_s": {"300 K": 170, "600 K": 170, "900 K": 170}, "undoped_conductivity_over_relaxation_time_by_axis_1e18_per_ohm_m_s": {"a": {"300 K": 140, "600 K": 140, "900 K": 150}, "c": {"300 K": 220, "600 K": 220, "900 K": 220}}, "undoped_carriers_of_each_sign_per_cm3": {"300 K": 1.2e+21, "600 K": 1.2e+21, "900 K": 1.3e+21}, "fermi_level_above_the_conduction_band_bottom_eV": {"300 K": [0.33, 0.33, 0.34, 0.41], "600 K": [0.33, 0.33, 0.34, 0.41], "900 K": [0.33, 0.33, 0.34, 0.41]}, "conductivity_mass_in_electron_masses": {"300 K": [0.49, 0.49, 0.5, 0.59], "600 K": [0.52, 0.52, 0.53, 0.62], "900 K": [0.57, 0.57, 0.57, 0.66]}, "seebeck_mass_in_electron_masses": {"300 K": [0.95, 0.94, 0.94, 0.77], "600 K": [0.92, 0.92, 0.91, 0.81], "900 K": [0.92, 0.92, 0.91, 0.84]}, "highest_power_factor_over_relaxation_time_1e10_W_per_m_K2_s": {"300 K": 0.034}, "doping_at_that_power_factor_per_cm3": {"300 K": 1e+17}, "seebeck_coefficient_at_that_power_factor_microvolt_per_K": {"300 K": -1}, "overlap_of_these_bands_eV": 1.26}, "ground_state": {"method": "r²SCAN", "program": "dft", "energy_above_hull_meV_per_atom": 0, "magnetic_order": "none"}, "notes_on_the_results": {"notes": ["The undoped crystal's own electrons and holes change the coefficient by 10 μV/K or more up to 10²¹ per cm³ at 300 K, up to 10²¹ at 600 K and up to 10²¹ at 900 K, and the second set's often at heavier doping and lower temperature too. Those values, of which some even have their sign reversed, hang on the overlap, and on giving electrons and holes the same relaxation time. r²SCAN can close a real gap. HSE06 gives these bands no gap.", "The bands have an overlap of 1.26 eV, against an overlap of 1.24 eV without spin–orbit coupling. A narrow gap or an overlap can change much with the method, and these results with it.", "Within 0.3 eV of their bottom, the conduction bands have minima at a point near k = (0.38, 0, 0) (4 valleys) and at a point near k = (0.4, 0.31, 0) (8 valleys, 0.05 eV higher). Here k is in the reciprocal axes of the conventional cell. Valleys with a barrier of under 15 meV between them count as one.", "BoltzTraP2 interpolated the bands from 712 k-points that symmetry leaves distinct, and misses further points in and around the overlap by about 5 meV.", "If the real crystal has a gap, even HSE06 may leave it too narrow or closed, since the structure was relaxed without one, which can move the bonds that set it.", "The undoped values hang on the overlap, and the coefficient above all on the assumption that electrons and holes have the same relaxation time.", "The highest power factor is sought among the dopings of 10¹⁷ to 10²¹ per cm³ that give the coefficient the carriers' own sign, and leave the Fermi level within 0.5 eV of the overlap. At 300 K it is still rising at one of those limits. At 600 and 900 K there is no such doping. At 300 K its coefficient is under 100 μV/K in size, so the carriers' own conduction of heat would leave a poor thermoelectric."]}, "run_times": {"this_property": ["r²SCAN+SOC single point with band energies, 4 runs (10 atoms, 224 k-points): from 23 s (bands at 30 k-points) to 2.4 min (bands at 253 k-points) on 16 vCPUs (Intel Xeon), summing to 5.5 min.", "BoltzTraP2, band interpolation and Boltzmann transport (10 atoms, 14 bands, 712 irreducible k-points): 27 s on 4 vCPUs (AMD EPYC).", "BoltzTraP2, band interpolation and search for valleys (10 atoms, 14 bands, 712 irreducible k-points): 19 s on 4 vCPUs (AMD EPYC).", "Together these used 92 vCPU-minutes."]}}